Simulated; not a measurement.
{"title": "Selective deposition: MoO₂Cl₂ [dichlorodioxomolybdenum] on a layer of the inhibitor SiMe₃(NMe₂) [(dimethylamino)trimethylsilane] on hydroxylated monoclinic HfO₂(-111), with 2.3 terminal OH and 2.3 bridging OH per nm²", "layer": {"each_molecule_binds_by": "SiMe₃(NMe₂) + H* → SiC₃H₉* + C₂H₇N", "molecules_in_the_full_cell": 4, "molecules_per_nm2": 3.1, "note": "The layer is taken as given here, whether or not it would form and last at a process's temperature."}, "notation": "A star marks what is bound to the surface, and an inhibitor's group is written as its formula in square brackets.", "series": [{"series": "Selective deposition: MoO₂Cl₂ [dichlorodioxomolybdenum] on a layer of SiMe₃(NMe₂) [(dimethylamino)trimethylsilane] on each surface", "what_changes": "the surface"}, {"series": "Selective deposition: each precursor on a layer of SiMe₃(NMe₂) [(dimethylamino)trimethylsilane] on hydroxylated monoclinic HfO₂(-111), with 2.3 terminal OH and 2.3 bridging OH per nm²", "what_changes": "the precursor"}, {"series": "Selective deposition: MoO₂Cl₂ [dichlorodioxomolybdenum] on a layer of each inhibitor on hydroxylated monoclinic HfO₂(-111), with 2.3 terminal OH and 2.3 bridging OH per nm²", "what_changes": "the inhibitor"}], "method": {"slab": "The slab was cut from the bulk crystal, with 3 trilayers, of which the lowest is held. Water was split on it, at places that were sought with the learned potential PET-MAD and ranked in r²SCAN+rVV10. Its back has the same ending, which is held too. Learned potentials proposed the layer's packing. For this record DFT relaxed all but the 45 held atoms of the slab's 174 (Hf₃₆Si₄C₁₂H₄₄O₇₈), in a periodic cell of 11.87 by 12.09 Å at 114° (1.31 nm²) that is 32.5 Å high. Those atoms and that height are the full layer's.", "dft": "Plane-wave PAW DFT, with a cutoff of 540 eV (around which the plane waves fade out), the Γ point alone, Gaussian smearing of 0.01 eV and a dipole correction. Each gas is one molecule in a box, at the same cutoff. Structures were converged on r²SCAN+rVV10's own forces, to 0.05 eV/Å, or at worst 0.1, unless a doubt says otherwise, by our optimiser, in which a learned potential only chooses the next point. Each energy is then a single point with a search for lower electronic states, magnetic ones included. The values in HSE06-D3(BJ), optB88-vdW, rev-vdW-DF2 and ωB97M-V are such single points on r²SCAN+rVV10's structures, and not those methods' own minima or saddles. The values on a finer k-mesh are single points on the same structures.", "search": "The structures were proposed by the potential PET-MAD (PET-MAD-S 1.6, learned from r²SCAN without spin), with D3(BJ) added. For binding, the whole precursor was dropped on the layer from up to 32 starts, and the lowest were briefly annealed with the layer. A reaction's own start counts as bound too, unless the potential's way in to it has a hump that would hinder it. A lower start behind such a hump is noted, or listed as a reaction if it binds by over 1.8 eV. Each search's energies count from the lowest, in DFT, of a few forms of the layer alone, among them any lower one that it had itself made. These reactions were searched, unless a note says otherwise: the sort that is fastest on the clean face and up to two others, at the roomiest places that the layer leaves, and the likeliest of a few sorts of attack on the inhibitor. For each, the precursor was lowered into the layer from up to 32 starts, held with its bonds half made, and annealed. The lowest structures were climbed to saddles, or scanned along those bonds. Where the top was low, the precursor was also drawn back out by stages, to look for a higher point on its way in. DFT then converged the best path's top and its products, but didn't follow the path between them. A saddle has a negative curvature in DFT along the reacting bonds, and may have soft unstable motions besides. Where none was reached, the top is a structure that springs held, without the springs' energy, which can lie above or below the true saddle. Where the way in has a top too, the values are for the one whose free energy at 500 K is estimated to be higher, and each rate takes whichever is higher by its own method and temperature. A second learned potential also annealed some of the best structures, and its structure is used where DFT found that clearly lower. A lower pose or path, or another reaction altogether, may exist.", "states": "All of these are r²SCAN+rVV10's, unless a key names another method. An atom's number is its place in the cell, and a bonded neighbour is any atom within about 1.3 times the sum of the covalent radii, which at a saddle can be a mere contact. Energies count from the surface before the step, with any arriving gas far away. A slab's gap and edges are those of the whole thin slab at its k-points, surface states and underside included, so they aren't the material's own. The dipole is the whole cell's, and is positive where its positive end is on top. The room above a site is the mean distance to the inhibitors' nearest heavy atom from points 1.5, 3 and 4.5 Å above it, each counted up to 6 Å. Positions are those of the precursor and the atoms that hold it, with the vacuum along +z.", "rates": "Rates are by transition-state theory, from each named method's energies on r²SCAN+rVV10's structures, with a value for each temperature. The spread is the range of the methods' logarithms. rev-vdW-DF2 and optB88-vdW are close kin, so their agreement shows little. Gases are ideal, with their translation, rigid rotation, symmetry number and spin. Calculated vibrations are r²SCAN+rVV10's harmonic ones, of the whole molecule and of the surface's light atoms that it engages. A small imaginary one counts as real, and any under 50 cm⁻¹ is raised to that. Vibrations from the clean face are r²SCAN+rVV10's harmonic ones for the same sort of state without the inhibitor, so they leave out any entropy that crowding takes. Estimated vibrations come from a rule of ours, which turns a gas's rigid motions into soft vibrations and is fitted to calculated ones, so their prefactors are only typical ones. On 919 calculated states, most of them outside that fit, it misses the free energy's thermal part by 12% on average (about 13-fold in a rate at 280 °C), and by far more with bulky ligands, so it's shifted to match a like calculated state where there is one. Every site is taken to cover 0.2 nm², to match the calculated one, to ignore its neighbours and to trap each molecule that strikes it while it's empty. Desorption follows from that by detailed balance. “At once” marks a constant over kT/h, about 10¹³ s⁻¹, where this theory fails and no spread is given. A reaction's rate is how fast an unreacted site is converted for good, if that were its only reaction. A product can fall back until its by-product leaves, or until a further step uses it up, which is assumed to take a second. Only the time that a site spends unreacted is counted, so a rate can exceed that step's. The rate includes the wait for a molecule, so it can't exceed the collisions, and methods that all reach that limit may still differ on the barrier. Tunnelling, other conformers and a weakly bound molecule's free gliding are left out, so the spread isn't the whole error. These are single steps on an ideal face, and not rates of growth. An unbonded top on the way in has a loose molecule's estimate, plus 0.14 eV at 500 K, which is the mean excess of six such tops' own vibrations on oxides."}, "known_errors": ["This method's transition states missed our check against measurements: r²SCAN+rVV10 put 18 of 19, mostly of small molecules on silicon and metals, lower against the gas than experiments do, and was off by 0.38 eV on average (76% of their mean size, or 3.7 decades in a rate at 250 °C), and rev-vdW-DF2 by 0.30 eV (59%). A second check judged r²SCAN+rVV10's mean errors by pass marks that we fixed beforehand. Its measurements are mostly of small molecules, and its desorptions mostly of weakly bound ones, near 200 K. The 55 free-energy barriers to desorption from metals were 22% off, mostly too high, which passes, but is no better than guessing one value for all (rev-vdW-DF2 was 30% off, mostly too low, and misses). Without Au and Ag r²SCAN+rVV10's error is 32%, which would miss. The 31 on bare oxides and graphite were 18% off, which passes (rev-vdW-DF2 was 29% off, and misses). The 20 prefactors of desorption were 1.5 decades off, mostly too high, which only just passes, but is no better than guessing one value for all. The 16 free-energy barriers to a first reaction on metals were 26% off, mostly too low, which misses (rev-vdW-DF2 was 26% off, mostly too low, and misses). The 14 free-energy barriers to a layer's decomposition on metals were 51% off, mostly too high, which misses, and is no better than guessing one value for all (rev-vdW-DF2 was 50% off, and misses). The worst was four times too high, in a perfect layer that left its fragments no free site, and 3 more layers gave no value. The 10 chances that a precursor reacts at a collision were 4.2 decades off, too high in 8, which misses, and is no better than guessing one value for all (rev-vdW-DF2 was 4.0 decades off, too high in 8, and misses). About half of those references are our estimates from the dose that saturates a face, whereas the calculation is for its best site. The 12 chances that H₂ or CH₄ reacts at a collision with a metal were 1.6 decades off, too high in 12, which passes (rev-vdW-DF2 was 1.0 decades off, too high in 10, and passes). The 43 full layers' densities were 27% off, which misses. On metals the outcome was right for 42 of 43 molecules that react on heating, and 18 of 27 that leave whole, which misses. Another 5 of its slowest cases hadn't ended. No rate was checked for a precursor of Mo, Ru or Hf, on a native oxide, or for any precursor on a layer.", "The layer is one packing in a small periodic cell, on an ideal slab, and a missing molecule repeats in every cell. A real layer has a range of gaps, and boundaries and dirt, and can spread aside to make room. A co-reactant can also change it, as by hydrolysing a silane's remaining ligands. So these numbers don't say whether a real film grows. No barrier in a layer has been checked against a measurement.", "Forty cases on layers were searched again, from another seed and with twice the effort. In r²SCAN+rVV10, 76 bound states moved by 0.06 eV on average (5% of the binding), and three were lower by 0.2 to 0.9 eV. 126 reactions' tops moved by 0.15 eV (13% of their mean distance from the gas's level): 12 were lower by 0.2 to 1.3 eV, and 14 higher by 0.2 to 1.0. So the fastest rate at 250 °C moved over a hundredfold on 17 of 75 faces. Both searches share their potentials and their rules for sites, and can miss the same path.", "Outside the rates, energies are electronic ones, extrapolated to no smearing, with no zero-point, thermal or entropy terms and no spin–orbit coupling. They hold for this slab and coverage, and the slab's size wasn't varied for this case.", "These are calculated steps on ideal slabs, and no forecast of whether or where a film grows, even where the methods agree. A rule that we built on such steps called 22 of 50 published cases of selective deposition rightly (44%), where always saying “no selectivity” gets 25."], "doubts": ["A terminal OH can lean over to bridge two Hf at almost no change of energy, so an adsorbate can move it. On the like face of ZrO₂ every OH is bridging."], "on_the_full_layer": {"doubts": ["Some of these results are doubtful; see the notes after them."], "the_layer_alone": {"room_above_the_roomiest_site_Å": 2.8, "gap_eV": {"r²SCAN+rVV10": 4.6, "HSE06-D3(BJ)": 5.69}, "band_edges_from_the_vacuum_eV": {"r²SCAN+rVV10": {"highest_filled": -6.24, "lowest_empty": -1.64}, "HSE06-D3(BJ)": {"highest_filled": -6.93, "lowest_empty": -1.23}}, "dipole_e_Å": 0.38}, "binding": {"value": {"quantity": "adsorption energy of the whole precursor, which is negative where it binds", "eV": {"r²SCAN+rVV10": -0.39, "HSE06-D3(BJ)": -0.52, "optB88-vdW": -0.46, "rev-vdW-DF2": -0.28, "ωB97M-V": -0.42, "r²SCAN+rVV10 on a finer k-mesh": -0.39}, "agreement": "The slab's 5 methods with dispersion agree on the sign, and span 0.24 eV, or 62% of r²SCAN+rVV10's value."}, "held_by": "no bond or hydrogen bond, going by distances", "shortest_distances_Å": {"its Mo to an inhibitor's H": 3.11}, "height_of_its_Mo_above_the_undisturbed_layer's_highest_heavy_atom_Å": 1.5, "bader_charge_of_the_bound_molecule_e": -0.01}, "reactions": [{"sort": "exchange of its Cl with the face's O–H", "equation": "O–H* + MoO₂Cl₂ → O–MoO₂Cl* + HCl"}, {"sort": "scission of its Mo–Cl bond", "equation": "MoO₂Cl₂ → MoO₂Cl* + Cl*"}, {"sort": "an attack across the Si–O bond that anchors the inhibitor", "equation": "O–[C₃H₉Si]* + MoO₂Cl₂ → O–MoO₂Cl* + [C₃H₉Si]Cl", "outcome": "DFT converged a saddle. On the way in between the inhibitors, the potential found no hump that lay above both its own top of the reaction and a level 1.1 eV under the gas.", "doubts": ["Some of these results are doubtful; see the notes after them."], "values": [{"quantity": "energy of the saddle, from the layer and the gas apart", "eV": {"r²SCAN+rVV10": 0.44, "HSE06-D3(BJ)": 0.33, "optB88-vdW": 0.48, "rev-vdW-DF2": 0.68, "ωB97M-V": 0.44, "r²SCAN+rVV10 on a finer k-mesh": 0.44}, "agreement": "The slab's 5 methods with dispersion agree on the sign, and span 0.35 eV, or 80% of r²SCAN+rVV10's value."}, {"quantity": "barrier, from the bound precursor to the saddle", "eV": {"r²SCAN+rVV10": 0.83, "HSE06-D3(BJ)": 0.85, "optB88-vdW": 0.94, "rev-vdW-DF2": 0.96, "ωB97M-V": 0.86, "r²SCAN+rVV10 on a finer k-mesh": 0.83}, "agreement": "The slab's 5 methods with dispersion span 0.13 eV, or 16% of r²SCAN+rVV10's value."}, {"quantity": "reaction energy with all the products on the surface, from the layer and the gas apart", "eV": {"r²SCAN+rVV10": -1.17, "HSE06-D3(BJ)": -1.27, "optB88-vdW": -1.09, "rev-vdW-DF2": -0.86, "ωB97M-V": -1.23, "r²SCAN+rVV10 on a finer k-mesh": -1.17}, "agreement": "The slab's 5 methods with dispersion agree on the sign, and span 0.41 eV, or 35% of r²SCAN+rVV10's value."}, {"quantity": "reaction energy with its last product in the gas, from the layer and the gas apart", "eV": {"r²SCAN+rVV10": -0.96, "HSE06-D3(BJ)": -0.98, "optB88-vdW": -0.77, "rev-vdW-DF2": -0.82, "ωB97M-V": -0.89, "r²SCAN+rVV10 on a finer k-mesh": -0.96}, "agreement": "The slab's 5 methods with dispersion agree on the sign, and span 0.21 eV, or 22% of r²SCAN+rVV10's value."}], "states": [{"state": "the reaction's top", "energy_eV": 0.44, "lengths_Å": {"Si123–Cl178": 2.41, "Mo175–O120": 1.86, "Si123–O120": 1.91, "Mo175–Cl178": 2.52}, "height_of_its_Mo_above_the_undisturbed_layer's_highest_heavy_atom_Å": -1.4, "bonded_neighbours_Å": {"O120": "Mo175 1.86, Si123 1.91", "Si123": "C132 1.87, C128 1.88, C124 1.90, O120 1.91, Cl178 2.41", "Mo175": "O177 1.70, O176 1.74, O120 1.86, Cl179 2.32, Cl178 2.52", "Cl178": "Si123 2.41, Mo175 2.52"}, "bader_charges_e": {"O120": -1.24, "Si123": 2.96, "Mo175": 2.59, "Cl178": -0.65}, "gap_eV": {"r²SCAN+rVV10": 2.7, "HSE06-D3(BJ)": 3.63}, "dipole_e_Å": -0.12}, {"state": "the products on the surface", "energy_eV": -1.17, "lengths_Å": {"Si123–Cl178": 2.11, "Mo175–O120": 1.77, "Si123–O120": 3.86, "Mo175–Cl178": 3.04}, "height_of_its_Mo_above_the_undisturbed_layer's_highest_heavy_atom_Å": -1.7, "bonded_neighbours_Å": {"O120": "Mo175 1.77, Hf97 2.25", "Si123": "C132 1.85, C124 1.86, C128 1.86, Cl178 2.11", "Mo175": "O177 1.70, O176 1.73, O120 1.77, Cl179 2.30", "Cl178": "Si123 2.11"}, "bader_charges_e": {"O120": -1.05, "Si123": 2.94, "Mo175": 2.6, "Cl178": -0.78}, "gap_eV": {"r²SCAN+rVV10": 2.77, "HSE06-D3(BJ)": 3.77}, "dipole_e_Å": 0.2}, {"state": "the surface without what leaves", "energy_eV": -0.96, "lengths_Å": {"Mo175–O120": 1.75}, "height_of_its_Mo_above_the_undisturbed_layer's_highest_heavy_atom_Å": -1.8, "bonded_neighbours_Å": {"O120": "Mo175 1.75, Hf97 2.22", "Mo175": "O177 1.70, O176 1.74, O120 1.75, Cl179 2.26"}, "bader_charges_e": {"O120": -1.03, "Mo175": 2.6}, "gap_eV": {"r²SCAN+rVV10": 2.87, "HSE06-D3(BJ)": 3.84}, "dipole_e_Å": 0.2}], "notes_on_the_results": {"doubts": ["Its saddle wasn't followed down to the reactants and the products."]}}], "rates": {"celsius": [250, 400, 550], "gas_pressure_Pa": 10, "log10_collisions_with_a_site_per_second": [4.2, 4.2, 4.1], "the_whole_molecule": {"vibrations": "estimated", "entropy_of_adsorption_J_per_mol_K_at_400_C_and_1_bar": -163, "desorption": {"log10_rate_constant_per_second": {"r²SCAN+rVV10": ["at once", "at once", "at once"], "rev-vdW-DF2": ["at once", "at once", "at once"], "optB88-vdW": ["at once", "at once", "at once"], "HSE06-D3(BJ)": [12.8, "at once", "at once"], "ωB97M-V": ["at once", "at once", "at once"]}}, "log10_share_of_sites_taken_if_it_did_not_react": {"r²SCAN+rVV10": [-9.8, -10.5, -10.8], "rev-vdW-DF2": [-10.9, -11.3, -11.5], "optB88-vdW": [-9.1, -9.9, -10.4], "HSE06-D3(BJ)": [-8.6, -9.5, -10.0], "ωB97M-V": [-9.5, -10.2, -10.6], "spread": [2.3, 1.8, 1.5]}}, "reactions": [{"equation": "O–H* + MoO₂Cl₂ → O–MoO₂Cl* + HCl"}, {"equation": "MoO₂Cl₂ → MoO₂Cl* + Cl*"}, {"equation": "O–[C₃H₉Si]* + MoO₂Cl₂ → O–MoO₂Cl* + [C₃H₉Si]Cl, where the inhibitor's group is in square brackets", "vibrations": "calculated and estimated", "over_its_transition_state_from_the_bound_molecule": {"log10_prefactor_per_second_at_400_C": 10.8, "arrhenius_activation_energy_eV_at_400_C": {"r²SCAN+rVV10": 0.82, "rev-vdW-DF2": 0.95, "optB88-vdW": 0.93, "HSE06-D3(BJ)": 0.84, "ωB97M-V": 0.84}, "log10_rate_constant_per_second": {"r²SCAN+rVV10": [2.9, 4.7, 5.8], "rev-vdW-DF2": [1.7, 3.7, 5.0], "optB88-vdW": [1.9, 3.8, 5.1], "HSE06-D3(BJ)": [2.7, 4.5, 5.7], "ωB97M-V": [2.7, 4.5, 5.6], "spread": [1.2, 1.0, 0.8]}}, "log10_reverse_rate_constant_per_second": {"r²SCAN+rVV10": [-2.9, 0.7, 3.0], "rev-vdW-DF2": [-2.1, 1.3, 3.5], "optB88-vdW": [-2.5, 1.0, 3.2], "HSE06-D3(BJ)": [-2.8, 0.8, 3.1], "ωB97M-V": [-3.3, 0.3, 2.7], "spread": [1.2, 1.0, 0.8]}, "desorption_of_its_by_product": "at once", "log10_chance_that_a_colliding_molecule_reacts_before_it_leaves": {"r²SCAN+rVV10": [-11.1, -9.9, -9.1], "rev-vdW-DF2": [-13.4, -11.7, -10.6], "optB88-vdW": [-11.5, -10.2, -9.4], "HSE06-D3(BJ)": [-10.1, -9.1, -8.5], "ωB97M-V": [-11.1, -9.9, -9.1], "spread": [3.3, 2.6, 2.1]}, "log10_rate_per_site_per_second_if_it_were_the_only_reaction": {"r²SCAN+rVV10": [-6.9, -5.8, -5.0], "rev-vdW-DF2": [-9.2, -7.5, -6.5], "optB88-vdW": [-7.3, -6.1, -5.2], "HSE06-D3(BJ)": [-5.9, -5.0, -4.3], "ωB97M-V": [-6.9, -5.7, -5.0], "spread": [3.3, 2.5, 2.2]}}]}, "notes_on_the_results": {"doubts": ["D3's coefficients for Mo switch near these structures, by a step of about 0.15 eV for each such atom, so HSE06-D3(BJ)'s values are less sure."]}}, "on_the_layer_with_one_molecule_missing": {"the_layer_alone": {"room_above_the_roomiest_site_Å": 3.3, "gap_eV": {"r²SCAN+rVV10": 4.63, "HSE06-D3(BJ)": 5.71}, "band_edges_from_the_vacuum_eV": {"r²SCAN+rVV10": {"highest_filled": -6.43, "lowest_empty": -1.81}, "HSE06-D3(BJ)": {"highest_filled": -7.14, "lowest_empty": -1.43}}, "dipole_e_Å": 0.25}, "binding": {"value": {"quantity": "adsorption energy of the whole precursor, which is negative where it binds", "eV": {"r²SCAN+rVV10": -2.1, "HSE06-D3(BJ)": -2.15, "optB88-vdW": -1.81, "rev-vdW-DF2": -1.57, "ωB97M-V": -2.09, "r²SCAN+rVV10 on a finer k-mesh": -2.1}, "agreement": "The slab's 5 methods with dispersion agree on the sign, and span 0.58 eV, or 28% of r²SCAN+rVV10's value."}, "held_by": "bonding of its Mo to the face's O, bonding of its Cl to the face's Hf and bonding of its O to the face's Hf", "shortest_distances_Å": {"its O to the face's Hf": 2.24, "its Cl to the face's Hf": 2.57, "its Mo to the face's O": 1.98}, "height_of_its_Mo_above_the_undisturbed_layer's_highest_heavy_atom_Å": -2.0, "bader_charge_of_the_bound_molecule_e": -0.24, "notes_on_the_results": {"doubts": ["The search met a form of the layer that lies 0.25 eV below the one that it was given, and its energies count from that."]}}, "reactions": [{"sort": "exchange of its Cl with the face's O–H", "equation": "O–H* + MoO₂Cl₂ → O–MoO₂Cl* + HCl"}, {"sort": "scission of its Mo–Cl bond", "equation": "MoO₂Cl₂ → MoO₂Cl* + Cl*"}, {"sort": "an attack across the Si–O bond that anchors the inhibitor", "equation": "O–[C₃H₉Si]* + MoO₂Cl₂ → O–MoOCl₂(O[C₃H₉Si])*", "outcome": "DFT converged a saddle, which in the learned potential leads from the whole precursor to the products.", "values": [{"quantity": "energy of the saddle, from the layer and the gas apart", "eV": {"r²SCAN+rVV10": -1.28, "HSE06-D3(BJ)": -1.27, "optB88-vdW": -1.07, "rev-vdW-DF2": -0.88, "ωB97M-V": -1.07, "r²SCAN+rVV10 on a finer k-mesh": -1.28}, "agreement": "The slab's 5 methods with dispersion agree on the sign, and span 0.40 eV, or 31% of r²SCAN+rVV10's value."}, {"quantity": "barrier, from the bound precursor to the saddle", "eV": {"r²SCAN+rVV10": 0.82, "HSE06-D3(BJ)": 0.87, "optB88-vdW": 0.74, "rev-vdW-DF2": 0.69, "ωB97M-V": 1.02, "r²SCAN+rVV10 on a finer k-mesh": 0.82}, "agreement": "The slab's 5 methods with dispersion span 0.33 eV, or 40% of r²SCAN+rVV10's value."}, {"quantity": "reaction energy with all the products on the surface, from the layer and the gas apart", "eV": {"r²SCAN+rVV10": -2.11, "HSE06-D3(BJ)": -2.09, "optB88-vdW": -1.89, "rev-vdW-DF2": -1.73, "ωB97M-V": -1.89, "r²SCAN+rVV10 on a finer k-mesh": -2.12}, "agreement": "The slab's 5 methods with dispersion agree on the sign, and span 0.38 eV, or 18% of r²SCAN+rVV10's value."}], "states": [{"state": "the reaction's top", "energy_eV": -1.28, "lengths_Å": {"Si137–O164": 1.81, "Mo163–O123": 1.99, "Si137–O123": 2.19}, "height_of_its_Mo_above_the_undisturbed_layer's_highest_heavy_atom_Å": -2.0, "bonded_neighbours_Å": {"O123": "Mo163 1.99, Hf99 2.11, Si137 2.19", "Si137": "O164 1.81, O123 2.19, C146 1.86, C138 1.88, C142 1.90", "Mo163": "O165 1.73, O164 1.79, O110 1.97, O123 1.99, Cl166 2.39, Cl167 2.53", "O164": "Mo163 1.79, Si137 1.81"}, "bader_charges_e": {"O123": -1.25, "Si137": 3.0, "Mo163": 2.66, "O164": -1.12}, "gap_eV": {"r²SCAN+rVV10": 2.15, "HSE06-D3(BJ)": 3.08}, "dipole_e_Å": -0.03}, {"state": "the products on the surface", "energy_eV": -2.11, "lengths_Å": {"Si137–O164": 1.69, "Mo163–O123": 1.82, "Si137–O123": 3.44}, "height_of_its_Mo_above_the_undisturbed_layer's_highest_heavy_atom_Å": -2.0, "bonded_neighbours_Å": {"O123": "Mo163 1.82, Hf99 2.12", "Si137": "O164 1.69, C138 1.86, C146 1.86, C142 1.86", "Mo163": "O165 1.73, O123 1.82, O164 1.83, O110 2.04, Cl166 2.49, Cl167 2.52", "O164": "Si137 1.69, Mo163 1.83"}, "bader_charges_e": {"O123": -1.08, "Si137": 3.03, "Mo163": 2.72, "O164": -1.27}, "gap_eV": {"r²SCAN+rVV10": 2.01, "HSE06-D3(BJ)": 2.97}, "dipole_e_Å": 0.25}], "positions_Å": {"the reaction's top": "Hf99 1.98 5.65 14.81; Hf102 4.53 3.07 14.88; Hf108 5.05 7.31 15.14; O110 4.13 5.24 15.59; O123 2.05 5.25 16.88; Si137 1.26 5.67 18.88; C138 1.64 6.89 20.25; C142 0.00 6.68 17.88; C146 0.35 4.17 19.49; Mo163 3.91 4.87 17.51; O164 2.91 4.94 18.99; O165 4.24 3.21 17.16; Cl166 6.01 4.96 18.65; Cl167 4.26 7.37 17.62"}, "notes_on_the_results": {"doubts": ["Its own way in had a hump, which isn't counted, since in the learned potential another pose gets to the face more easily. No path between the two was searched.", "The search met a form of the layer that lies 0.25 eV below the one that it was given, and its energies count from that."]}}], "rates": {"celsius": [250, 400, 550], "gas_pressure_Pa": 10, "log10_collisions_with_a_site_per_second": [4.2, 4.2, 4.1], "the_whole_molecule": {"vibrations": "estimated", "entropy_of_adsorption_J_per_mol_K_at_400_C_and_1_bar": -175, "desorption": {"log10_prefactor_per_second_at_400_C": 17.1, "arrhenius_activation_energy_eV_at_400_C": {"r²SCAN+rVV10": 1.93, "rev-vdW-DF2": 1.4, "optB88-vdW": 1.64, "HSE06-D3(BJ)": 1.97, "ωB97M-V": 1.92}, "log10_rate_constant_per_second": {"r²SCAN+rVV10": [-1.6, 2.6, 5.2], "rev-vdW-DF2": [3.5, 6.6, 8.5], "optB88-vdW": [1.3, 4.8, 7.0], "HSE06-D3(BJ)": [-2.0, 2.3, 5.0], "ωB97M-V": [-1.4, 2.7, 5.3], "spread": [5.5, 4.3, 3.5]}}, "log10_share_of_sites_taken_if_it_did_not_react": {"r²SCAN+rVV10": [0.0, 0.0, -1.2], "rev-vdW-DF2": [-0.1, -2.4, -4.4], "optB88-vdW": [0.0, -0.8, -2.9], "HSE06-D3(BJ)": [0.0, 0.0, -0.9], "ωB97M-V": [0.0, 0.0, -1.2], "spread": [0.1, 2.4, 3.5]}}, "reactions": [{"equation": "O–H* + MoO₂Cl₂ → O–MoO₂Cl* + HCl"}, {"equation": "O–[C₃H₉Si]* + MoO₂Cl₂ → O–MoOCl₂(O[C₃H₉Si])*, where the inhibitor's group is in square brackets", "note": "By r²SCAN+rVV10 at 250 °C its product mostly falls back, so its rate rests on the assumed further step, and would be higher if that is quicker.", "vibrations": "estimated", "over_its_transition_state_from_the_bound_molecule": {"log10_prefactor_per_second_at_400_C": 13.2, "arrhenius_activation_energy_eV_at_400_C": {"r²SCAN+rVV10": 0.88, "rev-vdW-DF2": 0.75, "optB88-vdW": 0.8, "HSE06-D3(BJ)": 0.93, "ωB97M-V": 1.07}, "log10_rate_constant_per_second": {"r²SCAN+rVV10": [4.8, 6.6, 7.8], "rev-vdW-DF2": [6.0, 7.6, 8.7], "optB88-vdW": [5.5, 7.2, 8.3], "HSE06-D3(BJ)": [4.3, 6.3, 7.5], "ωB97M-V": [2.9, 5.2, 6.7], "spread": [3.1, 2.4, 2.0]}}, "log10_reverse_rate_constant_per_second": {"r²SCAN+rVV10": [4.7, 6.6, 7.8], "rev-vdW-DF2": [4.5, 6.5, 7.7], "optB88-vdW": [4.7, 6.6, 7.8], "HSE06-D3(BJ)": [4.8, 6.7, 7.9], "ωB97M-V": [4.8, 6.6, 7.8], "spread": [0.3, 0.2, 0.2]}, "log10_rate_of_first_reaching_its_product_per_site_per_second": {"r²SCAN+rVV10": [4.1, 4.2, 4.1], "rev-vdW-DF2": [4.2, 4.1, 3.9], "optB88-vdW": [4.2, 4.2, 4.1], "HSE06-D3(BJ)": [3.9, 4.2, 4.1], "ωB97M-V": [2.9, 4.1, 4.1], "spread": [1.3, 0.1, 0.2]}, "log10_rate_per_site_per_second_if_it_were_the_only_reaction": {"r²SCAN+rVV10": [0.1, 0.1, -1.1], "rev-vdW-DF2": [1.4, -1.3, -3.4], "optB88-vdW": [0.8, -0.1, -2.4], "HSE06-D3(BJ)": [-0.5, -0.4, -1.3], "ωB97M-V": [-1.9, -1.5, -2.4], "spread": [3.3, 1.6, 2.3]}}]}}, "run_times": ["annealing of the layer with the learned potential PET-MAD and D3(BJ), 2 runs (162 to 174 atoms): 515 to 1,375 s each on 16 vCPUs (AMD EPYC).", "search for the precursor's poses on the layer with the learned potential PET-MAD and D3(BJ), 2 runs (167 to 179 atoms): 768 to 933 s each on 16 vCPUs (AMD EPYC, Intel Xeon).", "search for the precursor's reaction in the layer with the learned potential PET-MAD and D3(BJ), 6 runs (167 to 179 atoms): 3,296 to 4,263 s each on 16 vCPUs (AMD EPYC, Intel Xeon).", "r²SCAN+rVV10 relaxation of a molecule in the DFT code, with the learned potential PET-MAD choosing the steps, 3 runs (2 to 14 atoms): 15 to 41 s each on 8 vCPUs (AMD EPYC, Intel Xeon).", "r²SCAN+rVV10 single point of a molecule in the DFT code, with a search for lower electronic states, 6 runs (2 to 14 atoms): 16 to 96 s each on 8 vCPUs (AMD EPYC, Intel Xeon).", "r²SCAN+rVV10 relaxation, with the learned potential PET-MAD choosing the steps, 24 runs (162 to 179 atoms): 37 to 365 s each on 16 vCPUs (AMD EPYC, Intel Xeon).", "anneals by molecular dynamics, and relaxations with a learned potential, and not DFT, 10 runs (167 to 179 atoms): 121 to 208 s each on one shared H100.", "r²SCAN+rVV10 single point, with a search for lower electronic states, 23 runs (162 to 179 atoms): 143 to 1,093 s each on 16 vCPUs (AMD EPYC, Intel Xeon).", "r²SCAN+rVV10 held relaxation, with the learned potential PET-MAD choosing the steps, 6 runs (167 to 179 atoms): 132 to 324 s each on 16 vCPUs (AMD EPYC, Intel Xeon).", "r²SCAN+rVV10 search for a saddle in the DFT code, with the learned potential PET-MAD choosing the steps, 4 runs (167 to 179 atoms): 221 to 499 s each on 16 vCPUs (AMD EPYC, Intel Xeon).", "rev-vdW-DF2 single point, with a search for lower electronic states, 2 runs (162 to 174 atoms): 67 to 105 s each on 16 vCPUs (AMD EPYC).", "optB88-vdW single point, with a search for lower electronic states, 2 runs (162 to 174 atoms): 71 to 100 s each on 16 vCPUs (AMD EPYC).", "HSE06-D3(BJ) single point, with a search for lower electronic states, 2 runs (162 to 174 atoms): 686 to 1,307 s each on 16 vCPUs (AMD EPYC, Intel Xeon).", "ωB97M-V single point, with a search for lower electronic states, 2 runs (162 to 174 atoms): 2,809 to 3,214 s each on 16 vCPUs (Intel Xeon).", "rev-vdW-DF2 single point of a molecule in the DFT code, with a search for lower electronic states, 3 runs (2 to 14 atoms): 15 to 26 s each on 8 vCPUs (AMD EPYC).", "optB88-vdW single point of a molecule in the DFT code, with a search for lower electronic states, 3 runs (2 to 14 atoms): 11 to 70 s each on 8 vCPUs (AMD EPYC, Intel Xeon).", "HSE06-D3(BJ) single point of a molecule in the DFT code, with a search for lower electronic states, 3 runs (2 to 14 atoms): 14 to 94 s each on 8 vCPUs (AMD EPYC, Intel Xeon).", "ωB97M-V single point of a molecule in the DFT code, with a search for lower electronic states, 3 runs (2 to 14 atoms): 35 to 78 s each on 8 vCPUs (AMD EPYC).", "rev-vdW-DF2 single points on 9 structures in the DFT code, with a search for lower electronic states (179 atoms): 1,042 s on 16 vCPUs (Intel Xeon).", "optB88-vdW single points on 9 structures in the DFT code, with a search for lower electronic states (179 atoms): 1,260 s on 16 vCPUs (AMD EPYC).", "HSE06-D3(BJ) single points on 9 structures in the DFT code, with a search for lower electronic states (179 atoms): 7,237 s on 16 vCPUs (AMD EPYC).", "ωB97M-V single points on 9 structures in the DFT code, with a search for lower electronic states (179 atoms): 26,792 s on 16 vCPUs (AMD EPYC).", "r²SCAN+rVV10 single points on 9 structures in the DFT code, with a search for lower electronic states (179 atoms): 6,419 s on 16 vCPUs (Intel Xeon).", "r²SCAN+rVV10 force constants by finite differences in the DFT code, 2 runs (174 to 179 atoms): 1,149 to 1,236 s each on 16 vCPUs (AMD EPYC).", "r²SCAN+rVV10 force constants by finite differences in the DFT code (5 atoms): 143 s on 8 vCPUs (AMD EPYC).", "rev-vdW-DF2 single points on 10 structures in the DFT code, with a search for lower electronic states (167 atoms): 1,027 s on 16 vCPUs (Intel Xeon).", "optB88-vdW single points on 10 structures in the DFT code, with a search for lower electronic states (167 atoms): 606 s on 16 vCPUs (AMD EPYC).", "HSE06-D3(BJ) single points on 10 structures in the DFT code, with a search for lower electronic states (167 atoms): 7,725 s on 16 vCPUs (Intel Xeon).", "ωB97M-V single points on 10 structures in the DFT code, with a search for lower electronic states (167 atoms): 62,900 s on 16 vCPUs (Intel Xeon).", "r²SCAN+rVV10 single points on 10 structures in the DFT code, with a search for lower electronic states (167 atoms): 8,145 s on 16 vCPUs (Intel Xeon)."]}